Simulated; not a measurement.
{"formula": "HgSn2Br4", "space_group": "Cc", "property": "relaxed structure and formation energy", "method": {"name": "r²SCAN+rVV10", "program": "our DFT code"}, "notes": ["The values with spin–orbit coupling rest on a further run, with no atom moved. All the others leave it out. In our tests on six compounds, our DFT code and VASP differed by 0.01 eV per atom on average in the coupling's effect on the formation energy.", "The hull is built from a list of measured and predicted phases of these elements, in the same method. Most of those were relaxed by a learned potential and then loosely by DFT, which in a few left the potential's cell as it was.", "A label such as Sn1 counts that element's sites, in the structure's order.", "Our list of phases has no other structure of this formula, so none was compared.", "The gap of a halide in r²SCAN+rVV10 is typically 25 to 35% too narrow, by our tests."], "values": {"formation_energy_eV_per_atom": -0.632, "energy_above_hull_meV_per_atom": 81, "cohesive_energy_eV_per_atom": 2.58, "band_gap_eV": 1.7, "gap_is_direct": true, "least_direct_gap_eV": 1.7, "density_g_per_cm3": 5.25, "volume_Å3_per_atom": 34.21, "magnetic_order": "none", "formation_energy_with_spin_orbit_eV_per_atom": -0.614, "band_gap_with_spin_orbit_eV": 1.63, "least_direct_gap_with_spin_orbit_eV": 1.63, "dimensions_of_bonding": 3, "is_polar": true, "nearest_neighbours_Å": {"Sn–Br": 2.76, "Hg–Sn": 2.87}, "neighbours": {"Hg": "1 Sn at 2.87 Å and 3 Br (1 at 3.24, 1 at 3.27 and 1 at 3.37 Å) [HgBr₃, with angles of 75, 79 and 120°; 3 more Br at 3.63 to 3.71 Å]", "Sn1": "6 Br at 2.86 to 3.07 Å [SnBr₆ octahedron, angles 81 to 115°]", "Sn2": "5 Br (2 at 2.76 to 2.80 and 3 at 3.25 to 3.38 Å) and 1 Hg at 2.87 Å [1 more Br at 3.75 Å]", "Br1 and Br2": "2 Sn at 2.76 to 3.03 Å and 1 Hg at 3.24 to 3.27 Å", "Br3": "4 Sn at 2.89 to 3.38 Å", "Br4": "3 Sn (1 at 2.86, 1 at 3.07 and 1 at 3.27 Å) and 1 Hg at 3.37 Å"}, "lowest_mixture_of_other_formulas": [{"formula": "SnBr2", "space_group": "Pnma", "share_of_atoms": 0.857, "formation_energy_eV_per_atom": -0.832, "structure_is_from": "the Materials Project"}, {"formula": "Hg", "share_of_atoms": 0.143}], "energy_above_that_mixture_meV_per_atom": 81}, "structure": {"cell": {"a": 11.047, "b": 11.584, "c": 8.192, "beta": 113.98}, "sites": [["Hg", "4a", 0, 0.03, 0], ["Sn", "4a", -0.0111, 0.4843, 0.2233], ["Sn", "4a", 0.3528, 0.3181, 0.9051], ["Br", "4a", -0.0093, 0.2549, 0.7532], ["Br", "4a", 0.0507, 0.237, 0.2872], ["Br", "4a", 0.2007, 0.4891, 0.0746], ["Br", "4a", 0.2828, 0.0432, 0.8471]], "relaxed_in": "r²SCAN+rVV10", "before_relaxation": {"source": "a calculated one from the Alexandria database", "space_group": "Cc", "cell": {"a": 11.679, "b": 12.09, "c": 8.542, "beta": 113.92}, "sites": [["Hg", "4a", 0, 0.0155, 0], ["Sn", "4a", 0.0152, 0.4882, 0.241], ["Sn", "4a", 0.3623, 0.2878, 0.9123], ["Br", "4a", 0.0135, 0.259, 0.749], ["Br", "4a", 0.0423, 0.2443, 0.2836], ["Br", "4a", 0.2038, 0.487, 0.0832], ["Br", "4a", 0.3107, 0.0486, 0.8652]]}}, "notes_on_the_results": {"notes": ["DFT reaches this structure both by itself and after a learned potential has taken the relaxation's first steps. No distortion of lower symmetry was looked for, except any that an order of spins or orbitals brings, so the crystal may be unstable against one.", "Through its 3 Br, Hg shares corners with 7 Sn. Through its 6 Br, Sn1 shares edges with 5 Sn, and corners with 4 Hg and 2 Sn (Sn–Br–Sn 132 to 141°). Through its 5 Br, Sn2 shares edges with 3 Sn, and corners with 3 Hg and 4 Sn (Sn–Br–Sn 125 to 141°).", "The crystal's strongest bonds, judged by their lengths, formed chains before its relaxation, and now form a three-dimensional network. A bond that joins them, Hg–Br, has shortened from 3.58 to 3.24 Å.", "The formation energy is relative to solid Hg, grey Sn and solid Br₂.", "No moments survive from a start with parallel spins.", "The band gap is direct, at Γ."], "on_the_method": {"known_error": "On compounds with a large volume per atom in our tests, it missed measured formation enthalpies by 0.06 eV per atom and volumes by 1.7% on average. Its competing phases and elements may have used any of our builds. Put on one zero, their energies agreed within 0.13 meV per atom in nine of ten, but about one magnetic run in fifty ended in another state."}}, "run_times": {"relaxation_and_ground_state": ["The learned potential PET-MAD, first guess at the structure, which DFT may not use (14 atoms): 13 s on 4 vCPUs (Intel Xeon).", "Our DFT code, r²SCAN+rVV10 single point (14 atoms, 24 k-points, spin-polarised): 8 s on 16 vCPUs (Intel Xeon).", "Our DFT code, r²SCAN+rVV10 single point, 2 runs (14 atoms): 15 s (12 k-points) and 46 s (18 k-points, spin-polarised) on 4 vCPUs (Intel Xeon).", "Our DFT code, r²SCAN+rVV10 relaxation, 3 runs (14 atoms): from 20 s (12 k-points, 10 steps) to 25 s (24 k-points, 12 steps) on 16 vCPUs (Intel Xeon), summing to 66 s.", "Our DFT code, r²SCAN+rVV10 single point with band energies (14 atoms, 24 k-points, bands at 67 k-points): 25 s on 16 vCPUs (Intel Xeon).", "Our DFT code, r²SCAN+rVV10 single point with band energies (14 atoms, 24 k-points, bands at 5 k-points): 25 s on 4 vCPUs (Intel Xeon).", "Our DFT code, r²SCAN+rVV10+SOC single point with band energies (14 atoms, 12 k-points, bands at 11 k-points): 31 s on 16 vCPUs (Intel Xeon).", "Together these used 41 vCPU-minutes."]}}